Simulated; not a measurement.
{"formula": "K4InBr4Cl", "space_group": "I4/m", "property": "orbital make-up of the electronic states", "method": {"name": "r²SCAN+rVV10, with Löwdin's projections of the states", "program": "our DFT code", "known_error": "In our tests on 61 crystals, our DFT code and VASP agreed within 0.05 eV on a centre and 1 point on a share nine times in ten, but another choice of orbitals often changes a share by 10 to 60% of itself, and typically moves a centre by 0.1 eV, or by 0.3 for an early metal's d and 0.7 for a metal's p."}, "notes": ["Our DFT code projects the states on free atoms' orbitals, made orthogonal by Löwdin's method, and our own script averages over energy, so counts and shares are approximate.", "A shell's centre is the mean energy of the middle 80% of its filled states, over all its element's atoms, and its marks are the means around their 10% and 90% points. Its count includes its share of the bonds, so a formally empty shell has one too.", "Energies are from the valence-band top, and states are counted down to −17 eV. A shell may have gaps between its marks, so its centre is a mean and needn't be a level. Weight in a distant band can pull a mark far out, and the centre too.", "The shares of the highest filled and the lowest empty state are means over any states that are degenerate with them. Those within 0.3 eV can differ, since a flatter band nearby can outweigh that state.", "The rest of the states lies in shells that aren't named, such as most elements' outer s, or in no orbital, as between the atoms. Most metals' empty p shells aren't projected on, so their neighbours' counts and shares take in part of that weight.", "These states are calculated without spin–orbit coupling, which would split Br 4p and In 5p.", "The remaining notes are on the crystal's structure and ground state.", "The gap of a halide in r²SCAN+rVV10 is typically 25 to 35% too narrow, by our tests."], "structure": {"cell": {"a": 10.257, "c": 6.495}, "sites": [["K", "8h", 0.2092, 0.4012, 0], ["In", "2a", 0, 0, 0], ["Br", "8h", 0.0976, 0.6972, 0], ["Cl", "2b", 0, 0, 0.5]], "relaxed_in": "r²SCAN+rVV10", "starting_structure": "a calculated one, made by putting other elements into a structure from the Materials Project or the Crystallography Open Database and relaxing it with the learned potential PET-OMat"}, "values": {"filled_shells": {"K 3p": {"electrons_per_atom": 6.0, "centre_eV": -13.02, "lower_mark_eV": -13.1, "upper_mark_eV": -12.9}, "In 5s": {"electrons_per_atom": 1.9, "centre_eV": -2.41, "lower_mark_eV": -4.4, "upper_mark_eV": -0.1}, "In 5p": {"electrons_per_atom": 0.8, "centre_eV": null, "lower_mark_eV": null, "upper_mark_eV": -2.2}, "Br 4p": {"electrons_per_atom": 5.7, "centre_eV": -2.19, "lower_mark_eV": -2.8, "upper_mark_eV": -1.7}, "Cl 3p": {"electrons_per_atom": 5.7, "centre_eV": -2.58, "lower_mark_eV": -3.2, "upper_mark_eV": -2.1}}, "shares_within_0.3_eV_of_the_valence_band_top_percent": {"In 5s": 46, "Br 4p": 35, "Cl 3p": 15, "In 5p": 1, "the rest": 3}, "shares_within_0.3_eV_of_the_conduction_band_bottom_percent": {"In 5p": 81, "Br 4p": 4, "Cl 3p": 1, "the rest": 13}, "shares_of_the_highest_filled_state_percent": {"In 5s": 48, "Br 4p": 32, "Cl 3p": 18, "the rest": 2}, "shares_of_the_lowest_empty_state_percent": {"In 5p": 83, "Br 4p": 4, "the rest": 13}}, "ground_state": {"method": "r²SCAN+rVV10", "program": "our DFT code", "energy_above_hull_meV_per_atom": 24, "magnetic_order": "none"}, "notes_on_the_results": {"notes": ["Part of In 5p lies far down, among the s bands, which pull its lower mark down to −14.6 eV, and can pull its centre too, which comes out at −4.26 eV, so neither is given as a value.", "The highest energy at which K 3p holds most of the states is −12.80 eV, and the next band begins 8.35 eV above that."]}, "run_times": {"this_property": ["Our DFT code, r²SCAN+rVV10 single point with density of states (10 atoms, 5×5×5 k-mesh, 10×10×10 k-mesh for the density of states): 16 s on 16 vCPUs (AMD EPYC)."]}}